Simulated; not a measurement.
{"formula": "C18H34B2FeN2", "space_group": "P-1", "property": "refractive index and optical absorption", "method": {"name": "r²SCAN+rVV10 by independent particles, moved to HSE06's gap, without excitons, local fields, phonons or spin–orbit coupling", "program": "dft"}, "notes": ["The onsets rest on HSE06's gap, which is too narrow in such crystals, and leave out excitons, which lower a real edge and so take back much of that error, or reverse it. In our two tests, that gap lay 0.3 and 0.4 eV above the measured edge of absorption.", "Coordinates of k are in the reciprocal axes of the conventional cell.", "The remaining notes are on the crystal's structure and ground state.", "In a crystal of molecules, the gap in r²SCAN+rVV10 was typically 35 to 45% narrower than by G₀W₀ in our tests."], "caution": "Some of these results are doubtful; see the notes after them.", "structure": {"cell": {"a": 5.746, "b": 9.312, "c": 9.466, "alpha": 112.3, "beta": 98.38, "gamma": 93.77}, "sites": [["N", "2i", 0.2078, 0.2759, 0.5347], ["H", "2i", 0.0433, 0.7175, 0.3188], ["H", "2i", 0.0272, 0.301, 1.0068], ["H", "2i", 0.0912, 0.606, 0.4354], ["H", "2i", 0.1533, 0.8135, 0.5229], ["H", "2i", 0.117, 0.3567, 0.3356], ["H", "2i", 0.2009, 0.0358, 0.4792], ["H", "2i", 0.2401, 0.4839, 0.8538], ["H", "2i", 0.2821, 0.5176, 0.6064], ["H", "2i", 0.3154, 0.8616, 0.8054], ["H", "2i", 0.3293, 0.9181, 0.1919], ["H", "2i", 0.2859, 0.1527, 0.6816], ["H", "2i", 0.413, 0.2516, 0.3398], ["H", "2i", 0.4266, 0.162, 1.0045], ["H", "2i", 0.4911, 0.3822, 0.8402], ["H", "2i", 0.487, 0.1458, 0.5521], ["H", "2i", 0.5208, 0.5797, 0.8636], ["H", "2i", 0.4686, 0.5824, 0.4074], ["Fe", "1a", 0, 0, 0], ["B", "2i", 0.2043, 0.2463, 0.3507], ["C", "2i", 0.0364, 0.7146, 0.4324], ["C", "2i", 0.0432, 0.1816, 0.934], ["C", "2i", 0.055, 0.082, 0.2379], ["C", "2i", 0.1447, 0.9349, 0.1711], ["C", "2i", 0.1938, 0.9482, 0.8285], ["C", "2i", 0.2543, 0.1084, 0.9337], ["C", "2i", 0.3019, 0.1442, 0.5655], ["C", "2i", 0.3635, 0.4266, 0.6339], ["C", "2i", 0.404, 0.4686, 0.8074]], "relaxed_in": "r²SCAN+rVV10", "starting_structure": "a measured one from the Crystallography Open Database"}, "values": {"refractive_index_at_long_wavelengths": 1.66, "electronic_permittivity": 2.75, "refractive_index_at_589_nm": 1.68, "refractive_index_at_589_nm_by_polarisation": {"at 21° from a": 1.65, "at 39° from b": 1.66, "at 10° from c": 1.73}, "birefringence_at_long_wavelengths": 0.071, "birefringence_at_589_nm": 0.085, "abbe_number": 46, "onset_of_direct_absorption_at_1_per_μm_eV": 5.73, "onset_above_band_gap_eV": 0.92, "onset_of_direct_absorption_at_10_per_μm_eV": 6.15, "direct_absorption_at_589_nm_per_μm": 0, "efficiency_of_an_ideal_solar_cell_0.5_μm_thick_by_direct_absorption_percent": 0.0}, "ground_state": {"method": "r²SCAN+rVV10", "program": "dft", "energy_above_hull_meV_per_atom": 188, "magnetic_order": "none"}, "notes_on_the_results": {"notes": ["The shift to HSE06's gap, of 1.71 eV, is probably set by d or f levels. It would then be false for the other transitions, and this spectrum far from the real one.", "Every transition is moved up by 1.71 eV, which makes the least direct gap 4.81 eV, as in HSE06. That is also its band gap.", "The transition across r²SCAN+rVV10's least direct gap, at the zone-boundary point k = (0, 0, 0.5), is forbidden or nearly so: its Kane energy 2|p|²/m is under 0.01 eV. The first transition at that point whose mean Kane energy is 1 eV or more lies 1.80 eV higher.", "Direct absorption that is under 1 per μm, but can still matter in a thick piece, begins at the least direct gap of 4.81 eV.", "Some polarisation reaches 1 per μm at 5.68 eV, and at 5.82 eV all of them do, a spread of 0.14 eV. The first polarisation lies at 9° from c and the last at 17° from a, 88° apart.", "Up to 12 eV, the mean ε₂, smoothed by 0.1 eV, has peaks of 4.0 at 6.7 eV, 2.2 at 8.7 eV and 2.2 at 9.5 eV.", "If this gap lies between the filled and the empty d levels of Fe, HSE06 may overstate it, since in pyrite it sets such levels over 1 eV farther apart than GW does (Zhang and Jiang, 2021, Front. Chem. 9, 747972). The onsets would then be too high, and the index too low.", "The remaining notes are on the crystal's structure and ground state.", "Its volume ends 6% smaller than in the measured structure from which it began. The calculation leaves out thermal and zero-point expansion."], "on_the_method": {"known_error": "In our test on pyrite, in which so large a shift was set by d levels, this method put the edge of absorption over 1 eV too high."}}, "run_times": {"this_property": ["HSE06 single point with band energies (57 atoms, 12 k-points, bands at 4 k-points): 19 s on 16 vCPUs (Intel Xeon).", "r²SCAN+rVV10 single point with independent-particle optics (57 atoms, 45 k-points, 197 bands, k·p interpolation between the k-points): 35 s on 16 vCPUs (AMD EPYC).", "r²SCAN+rVV10 single point with independent-particle optics (57 atoms, 45 k-points, 1 k-point for the optics, 81 empty bands): 30 s on 16 vCPUs (Intel Xeon).", "Together these used 22 vCPU-minutes."]}}